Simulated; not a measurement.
{"formula": "Ba6Te2Se3S", "space_group": "C2/m", "property": "lattice thermal conductivity", "of": {"temperature_K": 300}, "method": {"name": "the phonons' Boltzmann equation with three-phonon, four-phonon and isotope scattering, and wave-like tunnelling between branches, on forces from r²SCAN+rVV10", "program": "The DFT code, phono3py 4.13 and FourPhonon 1.3, with our own scripts for the force constants", "known_error": "In our test of r²SCAN near 300 K on 44 crystals that are bonded in three dimensions, it lay typically 13% above single crystals' measured values and 50% above polycrystals', and one in ten was off by a factor of 2."}, "notes": ["Te and Se are ordered here on sites with like surroundings, over which a real sample may mix them at random. The conductivity is the ordered model's. Scattering by disorder is left out, so the disordered alloy's may be several times lower, above all where it mixes unlike masses.", "The conductivity is a mean over directions, for the perfect lattice as it is at 0 K, whether or not that survives to this temperature.", "The force constants were fitted to the forces in 118 randomly displaced supercells, with Born charges found by perturbation theory with r²SCAN.", "The strongest bonds set the cubic forces' share, which says little of a loosely held atom.", "The carriers' medians are weighted by the heat that each mode carries, and that of the free path needn't be the product of the other two. These medians follow whichever modes still carry the heat, so more scattering can raise them.", "Branches are counted from the lowest at each wavevector.", "The phonons' mesh has 714 wavevectors, and a listed mode's share of the heat is that of all its equivalent wavevectors together. The modes nearest Γ also stand for the longer waves that the mesh misses, so their shares, and those of the lowest frequencies, depend on the mesh.", "Tunnelling between branches is in the conductivity, and is left out of the shares of the heat and of the medians.", "An element's sites are numbered in the order in which the structure lists them.", "Wavevectors q are in the reciprocal axes of the conventional cell.", "The values leave out spin–orbit coupling.", "The remaining notes are on the crystal's structure and ground state.", "The gap in r²SCAN+rVV10 is typically 20 to 30% too narrow, by our tests.", "With spin–orbit coupling a gap in r²SCAN+rVV10 is usually too narrow, so it needn't be nearer the real one than the gap without."], "structure": {"cell": {"a": 20.69, "b": 4.741, "c": 9.51, "beta": 103.29}, "sites": [["Ba", "4i", 0.1621, 0, 0.0928], ["Ba", "4i", 0.1635, 0, 0.5714], ["Ba", "4i", 0.4968, 0, 0.7406], ["Te", "4i", 0.3336, 0, 0.1673], ["Se", "2a", 0, 0, 0], ["Se", "4i", 0.3327, 0, 0.6639], ["S", "2c", 0, 0, 0.5]], "relaxed_in": "r²SCAN+rVV10", "starting_structure": "a calculated one from the Alexandria database"}, "values": {"conductivity_W_per_m_K": 3.0, "conductivity_by_axis_W_per_m_K": {"a": 2.8, "b": 3.1, "c": 2.9}, "isotopically_pure_conductivity_W_per_m_K": 3.0, "conductivity_in_100_nm_grains_W_per_m_K": 2.0, "conductivity_by_axis_within_one_100_nm_grain_W_per_m_K": {"a": 1.8, "b": 2.2, "c": 2.1}, "frequency_below_which_heat_is_carried_in_100_nm_grains_cm-1": {"50%": 46, "90%": 87}, "percent_of_heat_by_the_lowest_three_branches_in_100_nm_grains": 54, "lattice_thermal_diffusivity_mm2_per_s": 2.8, "isochoric_heat_capacity_MJ_per_m3_K": 1.07, "heat_carriers": {"median_free_path_nm": 33, "median_speed_km_per_s": 1.7, "median_lifetime_ps": 17, "percent_of_heat_capacity_that_carries_half_the_heat": 2.3}, "frequency_below_which_heat_is_carried_cm-1": {"50%": 38, "90%": 81}, "percent_of_heat_by_frequency_cm-1": {"0 to 10": 8, "10 to 20": 13, "20 to 30": 17, "30 to 40": 16, "40 to 50": 17, "50 to 60": 10, "60 to 70": 5, "70 to 80": 4, "80 to 90": 4, "90 to 100": 2, "over 100": 3}, "percent_of_heat_by_branch": {"1": 33, "2": 19, "3": 14, "4": 6, "5": 4, "6": 2, "7 to 36": 21}, "modes_that_carry_the_most_heat": [{"branch": 1, "at": "q = (0, 1/17, 0)", "equivalent_wavevectors": 2, "frequency_cm-1": 7, "speed_km_per_s": 1.7, "lifetime_ps": 680, "percent_of_heat": 2.6}, {"branch": 2, "at": "q = (1/3, 0, 0)", "equivalent_wavevectors": 2, "frequency_cm-1": 9, "speed_km_per_s": 1.7, "lifetime_ps": 450, "percent_of_heat": 2.4}, {"branch": 1, "at": "q = (1/3, 0, 0)", "equivalent_wavevectors": 2, "frequency_cm-1": 9, "speed_km_per_s": 1.7, "lifetime_ps": 420, "percent_of_heat": 2.2}, {"branch": 1, "at": "q = (1/3, 1/17, −1/7)", "equivalent_wavevectors": 4, "frequency_cm-1": 14, "speed_km_per_s": 1.8, "lifetime_ps": 180, "percent_of_heat": 1.7}, {"branch": 1, "at": "q = (0, 1/17, 1/7)", "equivalent_wavevectors": 4, "frequency_cm-1": 12, "speed_km_per_s": 1.8, "lifetime_ps": 180, "percent_of_heat": 1.6}, {"branch": 2, "at": "q = (0, 1/17, 1/7)", "equivalent_wavevectors": 4, "frequency_cm-1": 12, "speed_km_per_s": 2.1, "lifetime_ps": 94, "percent_of_heat": 1.2}, {"branch": 1, "at": "q = (1/3, 1/17, 1/7)", "equivalent_wavevectors": 4, "frequency_cm-1": 16, "speed_km_per_s": 1.8, "lifetime_ps": 140, "percent_of_heat": 1.1}, {"branch": 3, "at": "q = (1/3, 0, −1/7)", "equivalent_wavevectors": 2, "frequency_cm-1": 23, "speed_km_per_s": 3.4, "lifetime_ps": 45, "percent_of_heat": 0.9}], "heat_capacity_weighted_anharmonic_linewidth_percent_of_frequency": 2.0, "cubic_forces_at_classical_thermal_displacements_percent_of_harmonic": 19, "four_phonon_percent_of_heat_carrying_phonons_scattering": 10, "tunnelling_percent_of_conductivity": 6}, "ground_state": {"method": "r²SCAN+rVV10", "program": "dft", "energy_above_hull_meV_per_atom": 27, "magnetic_order": "none"}, "notes_on_the_results": {"notes": ["The conductivity would be 13% higher without four-phonon scattering, and unchanged in the relaxation-time approximation.", "Our own correction for the longest sound waves, which phono3py's mesh samples poorly, gives 8% of the conductivity.", "The grains' walls are taken to scatter every phonon. The conductivity in grains includes 0.18 W/(m K) of tunnelling, which was calculated again with the walls' scattering added to the modes' widths. The values by axis within one grain include tunnelling.", "Tunnelling isn't calculated again for the mean values without four-phonon scattering and with one isotope of each element, but is held at 0.18 W/(m K).", "By the fitted force constants, the lowest optical mode at Γ is 41 cm⁻¹, moving the atoms mostly along b, with 55% of its kinetic energy on Ba (32% on Ba1 and 22% on Ba2), 31% on Te and 13% on Se (13% on Se2); and the lowest mode of the waves that double the cell, at the zone-boundary point q = (1, 0, 0), is 26 cm⁻¹, moving the atoms mostly along b, with 67% of its kinetic energy on Ba (39% on Ba3 and 15% on Ba1), 17% on Se (10% on Se1) and 13% on Te. Under 40 cm⁻¹ the fit can be off by tens of cm⁻¹, and can hide a weak instability. A mode can be low because its atoms are heavy, so these shares needn't show which atom is held most loosely.", "A separate calculation of its harmonic spectrum, by frozen waves, found no imaginary mode at its own wavevectors."]}, "run_times": {"this_property": ["Drawing of randomly displaced supercells: 1 s on 4 vCPUs (AMD EPYC).", "r²SCAN+rVV10 single point, 122 runs: from 8 s (36 atoms, 4 k-points) to 32 s (60 atoms, 2×2×2 k-mesh) on 16 vCPUs (AMD EPYC), summing to 35 min.", "r²SCAN DFPT permittivity and Born charges with their ground state (12 atoms, 36 k-points, further k-points of its own for the field's response): 61 s on 16 vCPUs (AMD EPYC).", "phono3py and FourPhonon, phonon Boltzmann transport with three-phonon scattering and randomly sampled four-phonon processes, after a fit of force constants to given forces (12 atoms, 714 three-phonon q-points): 4.5 min on 16 vCPUs (AMD EPYC).", "Together these used 11 vCPU-hours."]}}